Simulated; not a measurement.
{"formula": "RbSrTiF6", "space_group": "Imma", "property": "band gap", "method": {"name": "HSE06, without phonons or spin–orbit coupling", "program": "dft", "known_error": "In our tests on 44 magnetic insulators of 3d metals, HSE06 missed the measured gap, mostly an edge of absorption, by 0.7 eV on average, and was usually too wide."}, "notes": ["The least direct gap is taken within one spin.", "Excitations within a partly filled d shell can absorb light far below this gap.", "Coordinates of k are in the reciprocal axes of the conventional cell.", "The remaining notes are on the crystal's structure and ground state.", "r²SCAN+U can choose the wrong magnetic order, or give one to a crystal that really has none.", "A U can give moments to a compound with one d electron that really has none, as it does the metal SrVO₃, and VO₂, whose ions really pair."], "caution": "The crystal's structure or ground state is in some doubt; see the notes after the results.", "values": {"band_gap_eV": 3.27, "gap_type": "indirect, but nearly direct", "valence_top_at": "zone-boundary point k = (0.5, 0, 0.5)", "conduction_bottom_at": "zone-boundary point k = (0, 0, 1)", "least_direct_gap_eV": 3.29, "least_direct_gap_at": "zone-boundary point k = (0, 0, 1)", "sizes_of_the_largest_moments_within_atomic_spheres_μB": {"Ti": 0.71}}, "structure": {"cell": {"a": 7.525, "b": 7.932, "c": 10.287}, "sites": [["Rb", "4e", 0, 0.25, 0.5962], ["Sr", "4a", 0, 0, 0], ["Ti", "4c", 0.25, 0.25, 0.25], ["F", "4e", 0, 0.25, 0.1743], ["F", "4e", 0, 0.25, 0.8754], ["F", "16j", 0.215, 0.073, 0.3783]], "relaxed_in": "r²SCAN+U (U = 1.4 eV on Ti)", "starting_structure": "a calculated one from the Alexandria database"}, "ground_state": {"method": "r²SCAN+U", "program": "dft", "energy_above_hull_meV_per_atom": 47, "band_gap_eV": 2.04, "magnetic_order": "ferromagnetic", "kind_of_order_is_decided_in_this_method": false}, "notes_on_the_results": {"notes": ["Both edges belong to the majority spin.", "The remaining notes are on the crystal's structure and ground state.", "The magnetic order is undecided, since the lowest states are too close to rank with confidence."]}, "run_times": {"this_property": ["HSE06 single point with band energies (18 atoms, 3×3×3 k-mesh, bands at 5 k-points, spin-polarised): 1.7 min on 16 vCPUs (Intel Xeon)."]}}